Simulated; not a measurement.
{"formula": "BaMgF4", "space_group": "Cmc2_1", "property": "the electronic and static permittivities, Born charges and optical vibrations at Γ", "method": {"name": "the dielectric response, starting from the crystal as relaxed in r²SCANh", "program": "our DFT code", "run_in": "r²SCANh", "as_run": ["Our DFT code calculated the response to a field and the vibrations at Γ by perturbation theory in r²SCANh, for the relaxed crystal. The force constants come from a coarser k-mesh than usual, and are corrected by the change that r²SCAN shows between the two."], "by_quantity": ["birefringence: r²SCANh, of the electrons alone, at long wavelengths; in size", "refractive index: r²SCANh, of the electrons alone, at long wavelengths"], "in_general": "Perturbation theory gives the electronic permittivity and, except in most magnets, the Born charges. Where it can't take the ground state's functional, another stands in. Harmonic vibrations give the ions' part. Against measurements, r²SCAN's electronic permittivity was typically 5% off (HSE06's 2%), at worst 31% high or 66% low, and the top frequency 3%. Across 120 crystals, r²SCAN's static permittivity was typically 4% off below 20, and 21% above. Our DFT code gives the electrons' response and force constants. A repeat uses VASP. Our own scripts take slopes where runs give only forces or Berry phases, impose symmetry and sum rules, find the modes, and apply Gonze and Lee's formulas."}, "notes": ["Our DFT code calculated the response to a field and the vibrations at Γ by perturbation theory in r²SCANh, for the relaxed crystal. The force constants come from a coarser k-mesh than usual, and are corrected by the change that r²SCAN shows between the two."], "structure": {"cell": {"a": 4.117, "b": 14.452, "c": 5.808}, "sites": [["Ba", "4a", 0, 0.148, 0], ["Mg", "4a", 0, 0.4142, 0.0367], ["F", "4a", 0, 0.079, 0.5457], ["F", "4a", 0, 0.304, 0.2336], ["F", "4a", 0, 0.3332, 0.7723], ["F", "4a", 0, 0.4752, 0.3466]], "relaxed_in": "r²SCANh", "starting_structure": "a measured one from the Crystallography Open Database"}, "values": {"electronic_permittivity": 2.18, "static_permittivity": 10.4, "refractive_index": 1.478, "birefringence": 0.027, "lowest_optical_vibration_at_Γ_in_cm⁻¹": 56, "highest_vibration_at_Γ_without_the_longitudinal_shift_in_cm⁻¹": 518, "highest_vibration_at_Γ_with_the_longitudinal_shift_in_cm⁻¹": 573}, "notes_on_the_results": {"notes": ["Electronic permittivity ε∞, with the ions held: 2.22 along a, 2.14 along b and 2.20 along c, with a mean of 2.18. Well below the gap and above the vibrations, the mean gives a refractive index of 1.478, and the birefringence is 0.027.", "Born charges in e, as means over directions: Ba +2.61 (principal values +2.32, +2.70 and +2.82), Mg +2.02, F1 −1.13 (principal values −1.28, −1.18 and −0.92), F2 −1.20 (principal values −1.40, −1.20 and −1.00), F3 −1.19 (principal values −1.29, −1.28 and −0.99), F4 −1.11. For a shift and a field along c they are +2.62, +2.07, −1.15, −1.18, −1.28 and −1.09.", "Static permittivity, with the ions free and the cell held: 7.87 along a, 15.2 along b and 8.10 along c, with a mean of 10.4. Of the 8.20 that the ions add to the mean, 3.17 comes from the vibration at 56 cm⁻¹ (kinetic energy 58% Ba and 38% F) and 0.76 from that at 160 cm⁻¹ (65% F and 26% Ba). The polar vibrations' mean frequency, weighted by what each adds and taken over inverse squares, is 81 cm⁻¹.", "Optical vibrations at Γ, without the longitudinal shift, run from 56 to 518 cm⁻¹, and number 33. The lowest one's kinetic energy is 58% Ba and 38% F, and the highest one's 66% F and 34% Mg. With the field that a long polar wave brings, the highest frequency in any direction is 573 cm⁻¹, and that vibration's kinetic energy is 51% Mg and 49% F."]}, "run_times": {"this_calculation": ["Our DFT code, r²SCANh DFPT Γ-point phonons with their ground state (12 atoms, 36 k-points): 7.9 min on 16 vCPUs (AMD EPYC).", "Our DFT code, r²SCAN DFPT Γ-point phonons with their ground state, 2 runs (12 atoms): 78 s (48 k-points) and 1.8 min (36 k-points) on 16 vCPUs (AMD EPYC).", "Our DFT code, r²SCANh single point (12 atoms, 20 k-points): 29 s on 16 vCPUs (Intel Xeon).", "Our DFT code, r²SCANh DFPT permittivity and Born charges with their ground state (12 atoms, 20 k-points): 2.1 min on 16 vCPUs (AMD EPYC).", "Together these used 3.6 vCPU-hours."]}}